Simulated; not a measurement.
{"formula": "Ta4MoFe", "space_group": "P4/mmm", "property": "surface energy and work function", "of": {"face": "(1 0 3)", "termination": "Ta4MoFe, with Ta4MoFe at 2.27 Å beneath it as cut"}, "method": {"name": "r²SCAN on a slab", "program": "dft", "known_error": "In our r²SCAN tests on four faces of Fe and Ni, work functions were 0.25 to 1.0 eV too low, and Fe's mean surface energy matched measurement; other magnets' are untested."}, "notes": ["The slab was started in the crystal's magnetic order, and no other was tried at the face.", "The surface stress is rough: in our test on one face of a metal, it went from 0.8 to 1.9 N/m with the mesh and the thickness.", "The moments are sizes, for each element's outermost atoms, however deep those lie. Each is within a sphere whose radius is about 0.4 of its atom's shortest bond, so a change in that bond at the face changes the value by that alone.", "The cut breaks 23.1 Ta–Ta (2.87 to 3.19 Å), 13.9 Ta–Fe (2.70 to 3.27 Å), 13.9 Ta–Mo (2.75 to 3.38 Å) and 2.3 Mo–Mo (3.18 Å) bonds per nm², for the two new faces together.", "The slab is bare and stoichiometric. A learned potential (PET-OMat) chose its cut and starting positions, from which r²SCAN relaxed it. A reconstruction may have been missed, and no other thickness was tried.", "The values leave out spin–orbit coupling.", "The remaining notes are on the crystal's structure and ground state.", "r²SCAN puts the magnetic metals Cr, Fe and Co too low in energy beside many of their compounds, so one that has been made can seem unstable, most of all where that element is among its competing phases.", "r²SCAN can give a metal moments that are too large, or that the real one lacks, and can choose the wrong order."], "values": {"surface_energy_J_per_m2": 2.73, "work_function_eV": 4.69, "tensile_surface_stress_averaged_over_directions_N_per_m": 3.4, "outer_atoms_move_out_from_slab_middle_A": {"Ta": -0.05, "Fe": -0.23, "Mo": -0.03}, "moment_within_spheres_of_topmost_atoms_μB": {"Fe": 2.07}, "their_moment_within_spheres_in_the_crystal_μB": {"Fe": 1.64}}, "structure": {"cell": {"a": 3.176, "c": 9.739}, "sites": [["Ta", "2g", 0, 0, 0.347], ["Ta", "2h", 0.5, 0.5, 0.1638], ["Mo", "1a", 0, 0, 0], ["Fe", "1d", 0.5, 0.5, 0.5]], "relaxed_in": "r²SCAN", "starting_structure": "a calculated one from the Alexandria database", "slab": {"atoms": 60, "thickness_A": 11.4, "surface_cell": {"a": 3.18, "b": 27.25, "gamma": 90.0}}}, "ground_state": {"method": "r²SCAN", "program": "dft", "energy_above_hull_meV_per_atom": 17, "magnetic_order": "antiferromagnetic"}, "run_times": {"this_property": ["The learned potential PET-OMat, first guess at the structure, which DFT may not use (12 atoms): 11 s on 4 vCPUs (AMD EPYC).", "The learned potential PET-OMat, screening and relaxations of candidate slabs, 4 runs (at most 96 atoms): from 24 s (1 face) to 2.9 min (14 faces) on 16 vCPUs, summing to 4.6 min.", "r²SCAN relaxation in a fixed cell, 4 runs (spin-polarised, cell with vacuum): from 23 s (12 atoms, 144 k-points, 5 steps) to 10 min (60 atoms, 24 k-points, 7 steps) on 16 vCPUs (Intel Xeon), summing to 24 min.", "r²SCAN relaxation in a fixed cell (24 atoms, 72 k-points, spin-polarised, cell with vacuum, 6 steps): 6 s on one H100 GPU.", "r²SCAN single point, 8 runs (spin-polarised): from 44 s (12 atoms, 1,296 k-points) to 6.8 min (60 atoms, 36 k-points, cell with vacuum) on 16 vCPUs, summing to 26 min.", "r²SCAN single point (24 atoms, 162 k-points, spin-polarised, cell with vacuum): 6 s on one H100 GPU.", "Together these used 15 vCPU-hours and 12 s of an H100.", "These runs were for 5 cuts of its faces together."]}}